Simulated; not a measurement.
{"formula": "V2Te3Se", "space_group": "Pm", "property": "magnetic ground state among collinear orders", "method": {"name": "r²SCAN+rVV10", "program": "dft", "known_error": "On metals of V to Ni other than oxides and halides in our tests, it told rightly whether a magnet has a net moment or is an antiferromagnet in 82 of 96, made strong magnets' net moments 14% too large on average, and gave moments to 13 of 22 that have no magnetic order. Its competing phases and elements may have used any of our builds. Put on one zero, their energies agreed within 0.13 meV per atom in nine of ten, but about one magnetic run in fifty ended in another state."}, "notes": ["The moments are spins alone, and a site's is that within a sphere whose radius is about 0.4 of its atom's shortest bond.", "A label such as V1 counts that element's sites, in the structure's order.", "The values with spin–orbit coupling rest on a further run, with no atom moved and the spins started along c. All the others leave it out.", "Plain r²SCAN's moments in the antiferromagnetic metals that we tested were about right where the measured ones are large, but 1 to 2 μB too high where those are about 2 μB or less. Plain r²SCAN also gives moments, small or large, to many metals that have no magnetic order.", "Without a U, r²SCAN+rVV10 can turn an insulating sulfide or selenide with moments into a metal, as r²SCAN did GaV₄S₈ in our tests, though most such metals had no gap in HSE06 either.", "r²SCAN's large moments on V made several metals' volumes over 5% too large in our tests."], "caution": "Some of these results are doubtful; see the notes after them.", "values": {"magnetic_order": "antiferromagnetic", "kind_of_order_is_decided_in_this_method": false, "net_moment_μB_per_formula_unit": 0.0, "site_moments_μB": {"V1": [1.52, -1.52], "V2": [1.45, -1.45], "Te1": [0.13, -0.13], "Te2": [0.11, -0.11], "Te3": [0.13, -0.13], "Se": [0.1, -0.1]}, "with_spin_orbit": {"sizes_of_spin_moments_μB": {"V": 1.49}}, "without_it_on_the_same_k_points": {"sizes_of_spin_moments_μB": {"V": 1.48}}, "list_of_orders": [{"order": "the ground state's order (spins opposed in none of the V1–V2 pairs at 3.26 Å, none at 4.20 Å and all of the V1–V1 pairs at 6.33 Å)", "energy_meV_per_magnetic_atom": -1.4}, {"order": "parallel spins", "energy_meV_per_magnetic_atom": 0}, {"order": "spins opposed in none of the V1–V2 pairs at 3.26 Å, all at 4.20 Å and none of the V1–V1 pairs at 6.33 Å", "energy_meV_per_magnetic_atom": 45}, {"order": "spins opposed in all of the V1–V2 pairs at 3.26 Å, none at 4.20 Å and none of the V1–V1 pairs at 6.33 Å", "energy_meV_per_magnetic_atom": 109}]}, "structure": {"cell": {"a": 6.544, "b": 3.534, "c": 6.338, "beta": 90.62}, "sites": [["V", "1a", 0, 0, 0], ["V", "1b", 0.418, 0.5, 0.0116], ["Te", "1a", 0.2914, 0, 0.2983], ["Te", "1a", 0.6362, 0, 0.7754], ["Te", "1b", 0.7817, 0.5, 0.244], ["Se", "1b", 0.1281, 0.5, 0.7612]], "relaxed_in": "r²SCAN+rVV10", "starting_structure": "a calculated one from the Open Quantum Materials Database"}, "ground_state": {"method": "r²SCAN+rVV10", "program": "dft", "energy_above_hull_meV_per_atom": 80}, "notes_on_the_results": {"notes": ["By their coarse meshes of k-points, the list's energies can be several meV off.", "The magnetic order is undecided, since the lowest states are too close to rank with confidence. One of them has a net moment of 2.7 μB per formula unit, and the values are for another. Spins are parallel out to 5.97 Å, and opposed in all of the V1–V1 pairs at 6.34 Å and in all of the V2–V2 pairs at 6.34 Å. The spins form alternating (001) layers, 6.3 Å apart.", "This is the lowest state found from 13 collinear starts. The list's distances and energies, per V, are from rougher runs with fewer k-points, on the structure relaxed from parallel spins. With the two compared states relaxed and with the full k-points, this state lies 0.9 meV per V below parallel spins. The list leaves out further states, from +48 up."]}}